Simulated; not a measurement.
{"formula": "Li2TlGaO4", "space_group": "I-42m", "property": "effective masses", "method": {"name": "r²SCAN without spin–orbit coupling or phonons, as the bare bands' conductivity masses, averaged over each edge's carriers at 300 K", "program": "The DFT code and BoltzTraP2 26.3.1", "known_error": "In our tests against HSE06 with spin–orbit coupling, r²SCAN's mean masses were 8% off for the electrons of 12 semiconductors and 13% off for the holes of nine, which were mostly too light."}, "notes": ["A carrier's mass is the harmonic mean over directions.", "The distance to the next band is the least at one k-point, among the states within 0.1 eV of the edge.", "The remaining notes are on the crystal's structure and ground state.", "The gap in r²SCAN is typically 20 to 30% too narrow, by our tests."], "values": {"electron_mass_mₑ": 0.31, "electron_masses_by_direction_mₑ": {"in the ab plane": 0.3, "along c": 0.33}, "electron_density_of_states_mass_mₑ": 0.3, "effective_density_of_conduction_states_at_300_K_per_cm3": 4.1e+18, "conduction_bottom_at": "Γ", "distance_to_the_next_conduction_band_eV": 4.72, "hole_mass_mₑ": 1.9, "hole_masses_by_direction_mₑ": {"in the ab plane": 2.0, "along c": 1.7}, "hole_density_of_states_mass_mₑ": 2.2, "effective_density_of_valence_states_at_300_K_per_cm3": 8.1e+19, "valence_top_at": "Γ", "distance_to_the_next_valence_band_eV": 0.05}, "structure": {"cell": {"a": 4.724, "c": 8.522}, "sites": [["Li", "4d", 0, 0.5, 0.25], ["Tl", "2a", 0, 0, 0], ["Ga", "2b", 0, 0, 0.5], ["O", "8i", 0.2222, 0.2222, 0.3698]], "relaxed_in": "r²SCAN", "starting_structure": "a calculated one from the Alexandria database"}, "ground_state": {"method": "r²SCAN", "program": "dft", "energy_above_hull_meV_per_atom": 23, "magnetic_order": "none"}, "run_times": {"this_property": ["r²SCAN single point with band energies, 4 runs (8 atoms, 5×5×5 k-mesh): from 10 s (bands at 47 k-points) to 19 s (bands at 259 k-points) on 4 vCPUs (Intel Xeon), summing to 56 s.", "r²SCAN single point with band energies, 2 runs (8 atoms, 5×5×5 k-mesh, bands at 320 k-points): 3 s each on 16 vCPUs (AMD EPYC).", "BoltzTraP2, band interpolation and Boltzmann transport (8 atoms, 4 bands, 611 irreducible k-points): 32 s on 4 vCPUs (Intel Xeon).", "Together these used 7.5 vCPU-minutes."]}}